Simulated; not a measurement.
{"formula": "Sr2YRh9", "space_group": "R-3m", "property": "relaxed structure and formation energy", "method": {"name": "r²SCAN", "program": "dft", "known_error": "On alloys and other crystals with few anions or none in our tests, it missed measured formation enthalpies by 0.05 eV per atom and volumes by 1.5% on average. Its competing phases and elements may have used any of our builds. Put on one zero, their energies agreed within 0.13 meV per atom in nine of ten, but about one magnetic run in fifty ended in another state."}, "notes": ["A learned potential took the relaxation's first steps, and DFT finished it. No distortion of lower symmetry was looked for, except any that an order of spins or orbitals brings, so the crystal may be unstable against one.", "The hull is built from a list of measured and predicted phases of these elements, in the same method. Most of those were relaxed by a learned potential and then loosely by DFT, which in a few left the potential's cell as it was.", "In our tests the cohesive energies of 22 transition metals missed by 0.4 eV per atom on average, and a compound carries its elements' errors in proportion.", "The states at the Fermi level are averaged over about 0.1 eV.", "A label such as Rh1 counts that element's sites, in the structure's order.", "The formation energy is relative to fcc Sr (ferromagnetic in r²SCAN, unlike the real metal; the moments lower that metal by about 8 meV per Sr atom), hcp Y (ferromagnetic in r²SCAN, unlike the real metal; the moments lower that metal by about 40 meV per Y atom) and fcc Rh.", "Our list of phases has no other structure of this formula, so none was compared."], "structure": {"cell": {"a": 5.293, "c": 26.503}, "sites": [["Sr", "6c", 0, 0, 0.141], ["Y", "3a", 0, 0, 0], ["Rh", "3b", 0, 0, 0.5], ["Rh", "6c", 0, 0, 0.3319], ["Rh", "18h", 0.164, 0.836, 0.4122]], "relaxed_in": "r²SCAN", "before_relaxation": {"source": "a calculated one from the Alexandria database", "space_group": "R-3m", "cell": {"a": 5.34, "c": 26.751}, "sites": [["Sr", "6c", 0, 0, 0.1408], ["Y", "3a", 0, 0, 0], ["Rh", "3b", 0, 0, 0.5], ["Rh", "6c", 0, 0, 0.3323], ["Rh", "18h", 0.1645, 0.8355, 0.4125]]}}, "values": {"formation_energy_eV_per_atom": -0.297, "energy_above_hull_meV_per_atom": 41, "cohesive_energy_eV_per_atom": 5.02, "band_gap_eV": 0.0, "states_at_fermi_level_per_eV_per_atom": 0.83, "unenhanced_sommerfeld_coefficient_mJ_per_K2_per_mol_of_atoms": 1.95, "density_g_per_cm3": 9.22, "volume_Å3_per_atom": 17.86, "magnetic_order": "none", "dimensions_of_bonding": 3, "is_polar": false, "nearest_neighbours_Å": {"Rh–Rh": 2.57, "Y–Rh": 3.06, "Sr–Rh": 3.12}, "neighbours": {"Sr": "12 Rh (6 at 3.12, 3 at 3.13 and 3 at 3.38 Å), 3 Sr at 3.35 Å and 1 Y at 3.74 Å", "Y": "18 Rh (6 at 3.06 and 12 at 3.37 Å) and 2 Sr at 3.74 Å", "Rh1": "6 Rh at 2.77 Å and 6 Sr at 3.13 Å [icosahedron]", "Rh2": "9 Rh (3 at 2.57, 3 at 2.61 and 3 at 3.06 Å) and 3 Y at 3.06 Å", "Rh3": "7 Rh at 2.57 to 2.77 Å, 3 Sr (2 at 3.12 and 1 at 3.38 Å) and 2 Y at 3.37 Å [icosahedron]"}, "lowest_mixture_of_other_formulas": [{"formula": "SrY2Rh9", "space_group": "R-3m", "share_of_atoms": 0.5, "formation_energy_eV_per_atom": -0.469, "structure_is_from": "Alexandria"}, {"formula": "SrRh2", "space_group": "Fd-3m", "share_of_atoms": 0.375, "formation_energy_eV_per_atom": -0.278, "structure_is_from": "the Materials Project"}, {"formula": "Rh", "share_of_atoms": 0.125}], "energy_above_that_mixture_meV_per_atom": 41}, "notes_on_the_results": {"notes": ["No lower state came from starting with parallel or opposed spins."]}, "run_times": {"relaxation_and_ground_state": ["The learned potential PET-MAD, first guess at the structure, which DFT may not use (12 atoms): 14 s on 4 vCPUs (AMD EPYC).", "r²SCAN single point, 10 runs (12 atoms): from 13 s (196 k-points, light settings) to 62 s (196 k-points, spin-polarised, light settings) on 4 vCPUs (Intel Xeon), summing to 4.9 min.", "r²SCAN single point, 2 runs (12 atoms, 196 k-points, spin-polarised, light settings): 11 to 25 s each on 16 vCPUs.", "r²SCAN relaxation (12 atoms, 196 k-points, 6 steps): 5 s on 16 vCPUs (AMD EPYC).", "r²SCAN single point with band energies (12 atoms, 256 k-points, bands at 150 k-points): 24 s on 16 vCPUs (Intel Xeon).", "Together these used 38 vCPU-minutes."]}}